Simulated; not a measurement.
{"formula": "CsNaAg2Po2", "space_group": "P-3m1", "property": "refractive index and optical absorption", "method": {"name": "r²SCAN+rVV10 by independent particles, moved to HSE06's gap, without excitons, local fields, phonons or spin–orbit coupling", "program": "dft", "known_error": "In our test on PbTe, whose gap spin–orbit coupling nearly closes, this method falsely made it a solar cell of 28% efficiency."}, "notes": ["If p, d or f levels of Po form a band edge, spin–orbit coupling mixes them, which can shrink the spread between polarisations.", "The onsets share the error of HSE06's gap. We have no test against measurement on compounds of Po or At, and in our tests on 56 of Tl, Pb or Bi, HSE06 without spin–orbit coupling missed the measured gap by 0.5 eV on average, and was usually too wide.", "The remaining notes are on the crystal's structure and ground state.", "Nearly all the compounds of Po from which the hull is built are copies of like elements' compounds, so a missing competing phase is likelier than usual.", "Without spin–orbit coupling, the gap in r²SCAN+rVV10 of a compound of Pb, Bi or Po can be far wider than the real one, as it is in PbTe and Bi₂Te₃.", "With spin–orbit coupling a gap in r²SCAN+rVV10 is usually too narrow, so it needn't be nearer the real one than the gap without."], "caution": "Some of these results are doubtful; see the notes after them.", "values": {"refractive_index_at_long_wavelengths": 3.0, "electronic_permittivity": 9.02, "refractive_index_at_589_nm": 2.9, "refractive_index_at_589_nm_by_polarisation": {"across c": 2.93, "along c": 2.89}, "birefringence_at_long_wavelengths": 0.479, "birefringence_at_589_nm": 0.039, "abbe_number": null, "onset_of_direct_absorption_at_1_per_μm_eV": 0.67, "onset_above_band_gap_eV": 0.03, "onset_of_direct_absorption_at_10_per_μm_eV": 1.66, "direct_absorption_at_589_nm_per_μm": 16, "efficiency_of_an_ideal_solar_cell_0.5_μm_thick_by_direct_absorption_percent": 19.7}, "structure": {"cell": {"a": 4.944, "c": 9.112}, "sites": [["Cs", "1a", 0, 0, 0], ["Na", "1b", 0, 0, 0.5], ["Ag", "2d", "1/3", "2/3", 0.3588], ["Po", "2d", "1/3", "2/3", 0.7113]], "relaxed_in": "r²SCAN+rVV10", "starting_structure": "a guess, made by putting other elements into another crystal's structure, with its cell estimated from like compounds, by learned potentials and a fit to DFT's volumes"}, "ground_state": {"method": "r²SCAN+rVV10", "program": "dft", "energy_above_hull_meV_per_atom": 15, "magnetic_order": "none"}, "notes_on_the_results": {"notes": ["Spin–orbit coupling takes much of HSE06's gap, so this spectrum, which lacks it, may be far from the real one.", "Every transition is moved up by 0.30 eV, which makes the least direct gap 0.63 eV, as in HSE06. That is also its band gap.", "The transition across r²SCAN+rVV10's least direct gap, at Γ, is allowed: its Kane energy 2|p|²/m is 5.98 eV, as a mean over polarisations (9.0 across c and 0.00 along c). That is summed over the 2 transitions within about 0.03 eV of the lowest.", "Some polarisation reaches 1 per μm at 0.65 eV, and at 1.02 eV all of them do, a spread of 0.37 eV. By axis, it is first reached at 0.65 eV across c and 1.02 eV along c.", "Up to 8 eV, the mean ε₂, smoothed by 0.1 eV, has peaks of 4.7 at 1.9 eV, 11 at 4.0 eV and 8.4 at 5.3 eV.", "Light of 589 nm lies above the direct gap, so the index there is the real part of a complex one, which we haven't tested and which can change fast with the wavelength. The mean index doesn't rise from 656 nm to 486, where it is 3.02 and 2.92, so it has no Abbe number.", "Sunlight (AM1.5G) offers 61.2 mA/cm² above the band gap of 0.63 eV, of which a film 500 nm thick on a mirror, with no reflection at its front, absorbs 59.2. With only the radiative loss of a perfect absorber with that gap, a film's efficiency would be 19.7%.", "Spin–orbit coupling, which is left out, leaves little or no band gap, and may move the onsets too. A solar cell's efficiency could be far from this one."]}, "run_times": {"this_property": ["HSE06 single point with band energies (6 atoms, 108 k-points, bands at 1 k-point): 45 s on 16 vCPUs (Intel Xeon).", "r²SCAN+rVV10 single point with independent-particle optics, 2 runs (6 atoms, 196 k-points): 24 s (1 k-point for the optics, 9 empty bands) and 9.8 min (34 empty bands, k·p interpolation between the k-points) on 4 vCPUs (Intel Xeon).", "Together these used 53 vCPU-minutes."]}}